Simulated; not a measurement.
{"formula": "Zn3Ti2O7", "space_group": "Cmc2_1", "property": "refractive index and optical absorption", "method": {"name": "r²SCAN by independent particles, moved to HSE06's gap, without excitons, local fields, phonons or spin–orbit coupling", "program": "dft", "known_error": "In our tests on 54 crystals with direct gaps over 1.2 eV, it missed the refractive index measured below the gap by 3% on average, while Abbe numbers were about a quarter too high, and absorption near the edge was often only half the measured."}, "notes": ["The onsets share the error of HSE06's gap. In our tests on 35 oxides of early transition metals to which it gave over 4 eV, HSE06's gap was always wider than the measured one, mostly an edge of absorption, by 1.0 eV on average.", "Coordinates of k are in the reciprocal axes of the conventional cell.", "The remaining notes are on the crystal's structure and ground state.", "The gap in r²SCAN is typically 20 to 30% too narrow, by our tests."], "structure": {"cell": {"a": 18.09, "b": 5.168, "c": 5.225}, "sites": [["Zn", "4a", 0, 0.2442, 0], ["Zn", "8b", 0.1991, 0.2717, 0.0772], ["Ti", "8b", 0.1037, 0.2527, 0.5421], ["O", "4a", 0, 0.1319, 0.5875], ["O", "8b", 0.0779, 0.4283, 0.2042], ["O", "8b", 0.1299, 0.0777, 0.8441], ["O", "8b", 0.2046, 0.3588, 0.4567]], "relaxed_in": "r²SCAN", "starting_structure": "a calculated one from the Alexandria database"}, "values": {"refractive_index_at_long_wavelengths": 2.25, "electronic_permittivity": 5.05, "refractive_index_at_589_nm": 2.33, "refractive_index_at_589_nm_by_polarisation": {"along a": 2.32, "along b": 2.33, "along c": 2.34}, "birefringence_at_long_wavelengths": 0.014, "birefringence_at_589_nm": 0.017, "abbe_number": 21, "onset_of_direct_absorption_at_1_per_μm_eV": 4.33, "onset_above_band_gap_eV": 0.08, "onset_of_direct_absorption_at_10_per_μm_eV": 4.46, "direct_absorption_at_589_nm_per_μm": 0, "efficiency_of_an_ideal_solar_cell_0.5_μm_thick_by_direct_absorption_percent": 0.0}, "ground_state": {"method": "r²SCAN", "program": "dft", "energy_above_hull_meV_per_atom": 68, "magnetic_order": "none"}, "notes_on_the_results": {"notes": ["Every transition is moved up by 1.27 eV, which makes the least direct gap 4.30 eV, as in HSE06. The band gap in HSE06 is 4.25 eV, and without phonons nothing is absorbed between the two.", "The transition across r²SCAN's least direct gap, at a point near k = (0.33, 0, 0), is weak: its Kane energy 2|p|²/m is 0.12 eV, as a mean over polarisations (0.00 along a, 0.00 along b and 0.35 along c). The first transition at that point whose mean Kane energy is 1 eV or more lies 0.25 eV higher.", "Some polarisation reaches 1 per μm at 4.31 eV, and at 4.42 eV all of them do, a spread of 0.11 eV. By axis, it is first reached at 4.42 eV along a, 4.35 eV along b and 4.31 eV along c.", "Up to 11 eV, the mean ε₂, smoothed, has peaks of 7.6 at 5.5 eV and 4.8 at 8.3 eV."]}, "run_times": {"this_property": ["HSE06 single point with band energies (24 atoms, 36 k-points, bands at 8 k-points): 48 s on 16 vCPUs (AMD EPYC).", "r²SCAN single point with independent-particle optics, 2 runs (24 atoms, 72 k-points): 52 s (1 k-point for the optics, 55 empty bands) and 11 min (80 empty bands) on 4 vCPUs (AMD EPYC).", "Together these used 62 vCPU-minutes."]}}